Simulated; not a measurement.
{"formula": "YAsO4", "space_group": "I4_1/amd", "property": "relaxed structure and ground state", "method": {"name": "PBE+D3", "program": "dft", "in_general": "The crystal is relaxed with density functional theory in a plane-wave PAW code, using PBE+D3, with spin. That is PBE, a GGA functional, with the D3(BJ) correction for dispersion forces. DFT starts from a learned potential's guess (PET-MAD or PET-OMat) where that lies near the starting structure, and from the starting structure too where the guess goes far. A few collinear magnetic orders are tried wherever a moment survives, and the relaxation keeps the starting symmetry unless such an order lowers it. All this is at 0 K, for perfectly ordered crystals, without zero-point energy, spin–orbit coupling or a Hubbard U."}, "structure": {"origin_choice": 2, "cell": {"a": 7.083, "c": 6.325}, "sites": [["Y", "4a", 0, 0.75, 0.125], ["As", "4b", 0, 0.25, 0.375], ["O", "16h", 0, 0.0679, 0.1988]], "relaxed_in": "PBE+D3", "starting_structure": "a calculated one from the Materials Project", "before_relaxation": {"space_group": "I4_1/amd", "origin_choice": 2, "cell": {"a": 7.068, "c": 6.311}, "sites": [["Y", "4a", 0, 0.75, 0.125], ["As", "4b", 0, 0.25, 0.375], ["O", "16h", 0, 0.0682, 0.2]]}}, "values": {"volume_Å3_per_atom": 13.22, "density_g_per_cm3": 4.77, "formation_energy_eV_per_atom": -2.438, "band_gap_eV": 3.96, "least_direct_gap_eV": 3.96, "magnetic_order": "none"}, "notes_on_the_results": {"notes": ["Relaxed YAsO₄: space group I4_1/amd, 12 atoms in the primitive cell, 13.22 Å³ per atom, 4.77 g/cm³", "Neighbours: Y has 8 O (4 at 2.30 and 4 at 2.42 Å). As has 4 O at 1.70 Å [AsO₄ tetrahedron, angles 98 to 115°]. O has 1 As at 1.70 Å and 2 Y at 2.30 and 2.42 Å. The shortest Y–Y distance is 3.88 Å.", "Formation energy: −2.438 eV per atom, from hcp Y (space group P6_3/mmc), grey As (space group R-3m) and O₂ molecules.", "Magnetism: no moments survive from a start with parallel spins.", "Band gap (PBE+D3): 3.96 eV, direct, at Γ."]}, "run_times": {"this_calculation": ["PBE+D3 single point, 2 runs (12 atoms): 5 s (4×4×4 k-mesh, spin-polarised) and 12 s (256 k-points) on 4 vCPUs (AMD EPYC).", "PBE+D3 relaxation (12 atoms, 4×4×4 k-mesh, 7 steps): 6 s on 4 vCPUs (AMD EPYC).", "PBE+D3 single point with band energies, 3 runs (12 atoms, 4×4×4 k-mesh): from 3 s (bands at 9 k-points) to 11 s (bands at 60 k-points) on 4 vCPUs (AMD EPYC), summing to 18 s.", "s-dftd3, D3 dispersion energies at several volumes (12 atoms): 1 s on 4 vCPUs (AMD EPYC).", "Together these used 2.8 vCPU-minutes."]}}